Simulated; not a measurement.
{"formula": "C13H13NO6", "space_group": "P-1", "property": "Bader charges", "method": {"name": "r²SCAN+rVV10, with Bader's analysis of the density", "program": "our DFT code", "known_error": "In our tests on over 100 crystals, our DFT code's and VASP's mean charges of an element differed by 0.01 e in the median, and by about 0.3 e at most, in perchlorates, where our DFT code's match a calculation with all the electrons."}, "notes": ["Sites are numbered by element in the order of the structure's list, and are given only where an element's atoms differ by 0.05 e or more.", "A Bader charge is not an oxidation state: in a salt it's usually smaller, and in an alloy it also counts how the atoms share the space.", "Our own script averages the atoms' charges, and gives any maximum of the density on a bond between two like atoms of a non-metal or metalloid to those atoms.", "The remaining notes are on the crystal's structure and ground state.", "In a crystal of molecules, the gap in r²SCAN+rVV10 was typically 35 to 45% narrower than by G₀W₀ in our tests."], "values": {"mean_charges_e": {"C": 0.33, "H": 0.08, "O": -0.96, "N": 0.36}, "charges_of_unlike_sites_e": {"C1": -0.02, "C2": 0.0, "C3": 0.41, "C4": 0.01, "C5": 1.66, "C6": 0.0, "C7": -0.02, "C8": 1.62, "C9": -0.02, "C10": 0.02, "C11": 0.42, "C12": 0.01, "C13": 0.24, "H1": 0.08, "H2": 0.07, "H3": 0.09, "H4": 0.09, "H5": 0.09, "H6": 0.05, "H7": 0.07, "H8": 0.08, "H9": 0.13, "H10": 0.06, "H11": 0.07, "H12": 0.07, "H13": 0.15, "O1": -1.15, "O2": -1.15, "O3": -1.23, "O4": -0.51, "O5": -1.24, "O6": -0.5}, "mean_basin_volumes_Å3": {"C": 9.0, "H": 5.9, "O": 16.1, "N": 7.1}}, "structure": {"cell": {"a": 8.013, "b": 8.286, "c": 10.231, "alpha": 85.71, "beta": 74.16, "gamma": 68.45}, "sites": [["C", "2i", 0.0028, 0.2553, 0.0084], ["C", "2i", 0.0053, 0.8628, 0.8943], ["C", "2i", 0.0415, 0.274, 0.47], ["C", "2i", 0.152, 0.0153, 0.1572], ["C", "2i", 0.1545, 0.058, 0.2978], ["C", "2i", 0.1588, 0.305, 0.9363], ["C", "2i", 0.1586, 0.3763, 0.8069], ["C", "2i", 0.1916, 0.8733, 0.8332], ["C", "2i", 0.3037, 0.2954, 0.9926], ["C", "2i", 0.3018, 0.4282, 0.7332], ["C", "2i", 0.3705, 0.9842, 0.6571], ["C", "2i", 0.4471, 0.3476, 0.9201], ["C", "2i", 0.4455, 0.4107, 0.7908], ["H", "2i", 0.0249, 0.1749, 0.5429], ["H", "2i", 0.0781, 0.6062, 0.5034], ["H", "2i", 0.0435, 0.3906, 0.765], ["H", "2i", 0.1255, 0.677, 0.0211], ["H", "2i", 0.1484, 0.8844, 0.1626], ["H", "2i", 0.1691, 0.2964, 0.465], ["H", "2i", 0.2863, 0.0049, 0.0879], ["H", "2i", 0.301, 0.2554, 0.0959], ["H", "2i", 0.3041, 0.4816, 0.6333], ["H", "2i", 0.3461, 0.0724, 0.5748], ["H", "2i", 0.4277, 1.0311, 0.7247], ["H", "2i", 0.4637, 0.8544, 0.6177], ["H", "2i", 0.443, 0.6591, 0.0355], ["O", "2i", 0.0473, 0.2222, 0.337], ["O", "2i", 0.1907, 0.9792, 0.728], ["O", "2i", 0.2455, 0.9556, 0.3655], ["O", "2i", 0.2704, 0.5627, 0.236], ["O", "2i", 0.3314, 0.7945, 0.8702], ["O", "2i", 0.415, 0.4608, 0.3918], ["N", "2i", 0.4033, 0.5341, 0.284]], "relaxed_in": "r²SCAN+rVV10", "starting_structure": "a measured one from the Crystallography Open Database"}, "ground_state": {"method": "r²SCAN+rVV10", "program": "our DFT code", "energy_above_hull_meV_per_atom": 326, "magnetic_order": "none"}, "notes_on_the_results": {"notes": ["The basins leave out 2% of the cell, where the density is under 0.001 electrons per bohr³.", "The remaining notes are on the crystal's structure and ground state.", "Its volume ends 8% smaller than in the measured structure from which it began. The calculation leaves out thermal and zero-point expansion."]}, "run_times": {"this_property": ["Our DFT code, r²SCAN+rVV10 single point with Bader charges (66 atoms, 75 k-points): 61 s on 16 vCPUs (Intel Xeon)."]}}